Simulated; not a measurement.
{"formula": "KCu2VS4", "space_group": "Ama2", "property": "second-order optical susceptibility", "method": {"name": "r²SCAN perturbation theory to third order, for the electrons at low frequency with the ions held", "program": "The DFT code, with our own scripts for the figures over directions", "known_error": "In our tests on CdTe, ZnGeP₂, GaAs and ZnO, whose gaps in r²SCAN are under 1.5 eV, the largest entries were 1.2, 1.2, 1.35 and 3.2 times those measured with infrared light (ZnO's by Zu et al., arXiv:2304.14532), and a smaller entry was far rougher."}, "notes": ["The response has local fields but no excitons, and keeps r²SCAN's own gap, which is about 1.3 eV on its k-mesh, though a mesh can miss the band edges.", "d is half of χ⁽²⁾, in Voigt's notation with x, y and z along a, b and c. Symmetry, and Kleinman's at low frequency, gives the entries that aren't listed, and all change sign in the inverted crystal.", "A powder's d is Kurtz and Perry's root mean square over orientations, which ignores phase matching. The largest d is a size, without its sign.", "Copper's filled 3d levels lie too high in r²SCAN, which often makes the gap far too narrow, so the electrons' response may be several times too large.", "The remaining notes are on the crystal's structure and ground state.", "r²SCAN puts Cu's and Ag's filled d levels too high, so such a compound's gap is typically 0.6 to 1.1 eV too narrow, and can close."], "structure": {"cell": {"a": 7.345, "b": 17.975, "c": 5.368}, "sites": [["K", "4b", 0.25, 0.1822, 0], ["Cu", "4a", 0, 0, 0.2585], ["Cu", "4b", 0.25, 0.393, 0.2407], ["V", "4b", 0.25, 0.3906, 0.741], ["S", "4b", 0.25, 0.2938, 0.5049], ["S", "4b", 0.25, 0.4923, 0.5063], ["S", "8c", 0.0072, 0.3915, 0.976]], "relaxed_in": "r²SCAN", "starting_structure": "a calculated one from the Materials Project"}, "values": {"powder_d_pm_per_V": 9.58, "largest_d_with_pump_and_harmonic_polarised_alike_pm_per_V": 16.3, "light_polarised_for_that_d": "at θ = 47° from z and φ = 90° from x", "d_pm_per_V": {"d32": -11.9, "d33": -10.1, "d31": 5.95}, "refractive_indices_for_light_polarised": {"along a": 2.306, "along b": 2.241, "along c": 2.535}, "miller_ratio_pm_per_V": 0.099}, "ground_state": {"method": "r²SCAN", "program": "dft", "energy_above_hull_meV_per_atom": 0, "magnetic_order": "none"}, "notes_on_the_results": {"notes": ["Miller's ratio is the powder's d over the cube of the mean linear susceptibility. The run bounds its own numerical error at 0.01 pm/V in an entry of d."]}, "run_times": {"this_property": ["r²SCAN DFPT Raman tensors and χ⁽²⁾ with their ground state (16 atoms, 75 k-points, further k-points of its own for the field's response): 4.5 min on 16 vCPUs (Intel Xeon)."]}}